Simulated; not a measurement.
{"formula": "Li5Pt2H9", "space_group": "I4/mcm", "property": "lattice thermal conductivity", "of": {"temperature_K": 600}, "method": {"name": "the phonons' Boltzmann equation with three-phonon, four-phonon and isotope scattering, and wave-like tunnelling between branches, on forces from r²SCAN", "program": "The DFT code, phono3py 4.13 and FourPhonon 1.3, with our own scripts for the force constants", "known_error": "In our tests near 300 K, some in PBEsol, crystals that were too anharmonic for this method or had imaginary modes came out at 0.3 to 4 times the measured value."}, "notes": ["The crystal is taken as perfectly ordered, and any mixing of its elements on one kind of site, as in a solid solution, would usually lower the conductivity, and greatly if their masses differ widely.", "Wavevectors q are in the reciprocal axes of the conventional cell.", "The values leave out spin–orbit coupling."], "caution": "Some of these results are doubtful; see the notes after them.", "values": {"conductivity_W_per_m_K": null}, "structure": {"cell": {"a": 8.314, "c": 8.465}, "sites": [["Li", "4c", 0, 0, 0], ["Li", "16l", 0.149, 0.649, 0.1581], ["Pt", "8h", 0.3421, 0.8421, 0], ["H", "4d", 0, 0.5, 0], ["H", "32m", 0.0743, 0.2283, 0.1353]], "relaxed_in": "r²SCAN", "starting_structure": "a calculated one from the Materials Project"}, "ground_state": {"method": "r²SCAN", "program": "dft", "energy_above_hull_meV_per_atom": 4, "magnetic_order": "none"}, "notes_on_the_results": {"notes": ["The conductivity isn't settled, since in displacements as large as thermal motion's at 600 K the cubic forces are 32.8% of the harmonic ones, and we trust force constants of the lattice at rest only up to 30%. The fitted force constants give no imaginary phonon.", "Its phonons' widths are on average 55.8% of their frequencies, counting none as over 100%, where we trust this perturbation theory only up to 8%. Without four-phonon scattering, whose calculated rates are unsure once they are so high, the mean width would be 24.7%. The solution itself came to 1.06 W/(m K), as a mean over directions. That and the figures below may be far off, and count as no values. In our tests, crystals that were too anharmonic mostly came out at 0.4 to 0.9 times their measured conductivities, but CuI at 4 times. The force constants were fitted to the forces in 46 randomly displaced supercells, without the long-range forces of Born charges, for which the crystal's gap in r²SCAN is too narrow.", "By direction, the solution came to 0.89 W/(m K) in the plane of a and b, and 1.40 along c.", "The heat capacity is 3.49 MJ/(m³ K). In displacements as large as classical thermal motion's, the cubic forces are 33% of the harmonic ones. The strongest bonds set that figure, which says little of a loosely held atom. Over all the modes, most of which carry little heat, the phonons' widths are on average 55.8% of their frequencies, and would be 24.7% without four-phonon scattering. Four-phonon collisions make 48% of the scattering of those that carry the heat.", "Half of the heat is carried by phonons below 38 cm⁻¹, and nine tenths below 417, in a spectrum that reaches 2115 and whose widest gap runs from 904 to 1375. Half is carried by free paths of over 1.8 nm, in modes that hold 0.29% of the heat capacity. Half is carried by phonons that are faster than 2.2 km/s, and half by those that live longer than 1.0 ps. These medians follow whichever modes still carry the heat, so more scattering can raise them.", "By frequency, in steps of 200 cm⁻¹ from zero, the shares of the heat are 73, 16, 5, 1, 0, 0, 0, 0 and 2%, with 3% above 1800. By branch, counted from the lowest at each wavevector, the first 6 carry 14, 32, 13, 1, 1 and 0%, and the other 90 together 38%.", "These are the 8 modes with the largest shares of the heat on this mesh of 250 wavevectors, each with its number of equivalent wavevectors, its frequency, speed and lifetime, and their joint share: branch 2 at q = (1/5, 1/5, 0), ×4, 26 cm⁻¹, 2.2 km/s, 9.4 ps, 13.0%; branch 1 at q = (1/5, 0, 0), ×4, 19 cm⁻¹, 2.3 km/s, 4.5 ps, 7.6%; branch 3 at q = (0, 0, 1/5), ×2, 33 cm⁻¹, 4.0 km/s, 2.7 ps, 7.0%; branch 1 at q = (0, 0, 1/5), ×2, 19 cm⁻¹, 2.3 km/s, 5.0 ps, 4.2%; branch 2 at q = (0, 0, 1/5), ×2, 19 cm⁻¹, 2.3 km/s, 5.0 ps, 4.2%; branch 2 at q = (1/5, 0, 1/5), ×8, 27 cm⁻¹, 2.2 km/s, 1.4 ps, 3.5%; branch 2 at q = (1/5, 1/5, 1/5), ×8, 36 cm⁻¹, 2.5 km/s, 1.1 ps, 3.4%; branch 2 at q = (1/5, 0, 0), ×4, 19 cm⁻¹, 2.2 km/s, 1.5 ps, 2.5%. The modes nearest Γ also stand for the longer waves that the mesh misses, so their shares, and those of the lowest frequencies, depend on the mesh. The four-phonon rates are sampled at random, so the lifetime and share of a mode that is scattered mostly that way can be far off.", "It would be 24% higher without four-phonon scattering, the same with one isotope of each element, and the same by relaxation times. Tunnelling between modes gives 88% of it, or 0.93 W/(m K), which is left out of the shares of the heat above. Our own correction for the longest sound waves, which phono3py's mesh samples poorly, gives 2% of the conductivity. In grains of 100 nm, whose walls scatter every phonon, it is 1.05 W/(m K), or 99% as much. That includes 0.93 W/(m K) of tunnelling, which was calculated again with the walls' scattering added to the modes' widths. Of the heat in those grains, tunnelling aside, half is carried below 40 cm⁻¹ and nine tenths below 425, and the lowest three branches carry 56%. With tunnelling, the conductivity within such a grain is 0.88 W/(m K) along a, 0.88 along b and 1.39 along c. Tunnelling isn't calculated again for the mean values without four-phonon scattering and with one isotope of each element, but is held at 0.93 W/(m K).", "By the fitted force constants, the lowest optical mode at Γ is 55 cm⁻¹, moving the atoms mostly perpendicular to c, with 98% of its kinetic energy on Pt; and the lowest mode of the waves that double the cell, at the zone-boundary point q = (0, 0, 1), is 29 cm⁻¹, moving the atoms mostly perpendicular to c, with 95% of its kinetic energy on Pt. Under 40 cm⁻¹ the fit can be off by tens of cm⁻¹, and can hide a weak instability. A mode can be low because its atoms are heavy, so these shares needn't show which atom is held most loosely.", "At 600 K its phonons are strongly damped. Heat then also shifts their frequencies, which is left out, and can change the value by a third or more. The widths and the four-phonon share may be too high, and the conductivity too low, since the crystal has stiff bonds, with phonons up to 2115 cm⁻¹, and where such bonds swing, as in a molecular ion, this method can overstate four-phonon scattering. Hydrogen's zero-point motion is large, and its effect on the force constants is left out. In our test, r²SCAN gave LiH 1.5 times its measured conductivity, and NaH 3 times a pressed pellet's.", "A separate calculation of its harmonic spectrum, by frozen waves, found no imaginary mode at its own wavevectors.", "The remaining notes are on the crystal's structure and ground state.", "In r²SCAN, a gap as narrow as this crystal's is often half the real one, or less."]}, "run_times": {"this_property": ["Drawing of randomly displaced supercells: 4 s on 4 vCPUs (AMD EPYC).", "r²SCAN single point, 50 runs: from 13 s (96 atoms, 18 k-points) to 76 s (160 atoms, 50 k-points) on 16 vCPUs (AMD EPYC), summing to 22 min.", "phono3py and FourPhonon, phonon Boltzmann transport with three-phonon scattering and randomly sampled four-phonon processes, after a fit of force constants to given forces (32 atoms, 250 three-phonon q-points): 5.1 min on 16 vCPUs (AMD EPYC).", "Together these used 7.3 vCPU-hours."]}}